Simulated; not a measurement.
{"film": "amorphous In–Ga–Zn oxide (In:Ga:Zn = 1:2:1)", "defect": "an oxygen vacancy", "method": "Plane-wave PAW DFT in VASP 6.6.1, with the potentials In_d, Ga_d_GW, Zn, O and H, at 450 eV, in a periodic amorphous cell of about 72 metal atoms, made self-consistent at the one k-point (¼, ¼, ¼). Each run begins with a rough one in PBEsol, which in a charged cell gives a BRMIX warning, as it starts from neutral atoms. Every run is a single point at a structure that r²SCAN relaxed in our DFT code, in a cell that a learned potential had quenched. A defect's structure is a minimum from a search about one site. It needn't be the lowest there, nor its charge the stable one. The cell has one defect for about 100 O, and a uniform background cancels any charge. Its O are matched to the perfect film's by the least movement, which also names any vacant site, and a distance from the defect is from the nearest of that site and its H. r²SCAN and LAK are meta-GGAs, and HSE06 is a screened hybrid. A hyperfine coupling, as ESR or ENDOR sees it, is between the cell's one unpaired electron and a nucleus, with the atoms at rest, scalar relativity and no spin–orbit coupling. It has an isotropic (Fermi contact) part and a dipolar one, and its principal values include both. The core's polarisation is included for O, and left out for the metals. The nuclear g-factors are 5.586 for ¹H, −0.758 for ¹⁷O, 1.231 for ¹¹⁵In, 1.344 for ⁶⁹Ga and 0.350 for ⁶⁷Zn, from PySCF's table. An atom's spin is that within its own sphere, so the atoms' spins add up to less than one, and H's small sphere holds only about 37% of a neutral H atom's. The spread is the share of the atoms over which the spin lies, by the participation ratio of their spins' sizes. The pattern's standard deviation is that in field of all the ESR lines together, resolved splittings included, from the couplings of all the cell's In, Ga and H, taken as those isotopes, over all directions, at a g of 2 and in a much greater field. It isn't one line's width, and where one nucleus gives most of it, ESR may see separate lines. In, Ga and Zn count as bonded to O within 2.65, 2.35 and 2.5 Å, and to H within 2.45, 2.2 and 2.25, and H to O within 1.3.", "film's_making": "The film is modelled by 8 cubic, periodic and stoichiometric cells of 171 atoms, with no surface and no hydrogen of their own. A learned potential cooled each from a melt, at 10 K/ps from 1,900 to 700 K, at no pressure. r²SCAN relaxed the cells to zero pressure, though a cube keeps a shear stress of about 1 GPa, and aged them: it put a vacancy (neutral, and +2) or a proton at each O, or a hydride beside each metal atom, relaxed, undid that and relaxed again, and kept any form that was over 0.04 eV lower with no O–O or metal–metal bond. A wider search can still find lower ones. A sputtered or ALD film isn't made so, and its structure may differ.", "known_errors": "Such a form is almost never the stable one, and many sites have none. Of about 2,100, 99% lay over the mean of the two neighbouring charges in HSE06, and a neutral H atom by 1.7 to 3.2 eV. In eight small radicals in r²SCAN, each element's largest principal values were on average within 3% of those of PySCF with all electrons. In another, whose spin lies in a p orbital of O, r²SCAN's isotropic part there was 50% too large, and HSE06's 4%. At a Zn with spin in its d shell, the core's term that is left out can exceed the isotropic coupling. In six defects' cells in r²SCAN, four k-points moved the largest isotropic coupling by at most 3%, though in three the gap closed, so a larger cell, which wasn't tried, might not hold the electron so. LAK's and HSE06's values are at r²SCAN's structure, and would differ at their own. No second code has repeated a film.", "lab_check": "Against the largest principal values at ten nuclei, of interstitial Zn in ZnSe, H in CaF₂, muonium in MgO and the radicals ZnH, GaO and InO, HSE06's median miss was 5%, with eight within 30%, which passes our bars of 15% and three quarters. r²SCAN's was 5%, and LAK's 6%. But the only Ga and In among them, in GaO and InO, were 46 and 68% too small in HSE06, 30 and 44% in r²SCAN, and 10 and 12% in LAK. We found no measured coupling of a vacancy, or in a film.", "series": "Hyperfine couplings: oxygen vacancies in amorphous In–Ga–Zn oxide (In:Ga:Zn = 1:2:1)", "cell": {"name": "cell 4, site 81", "atoms_with_no_defect": "In18 Ga36 Zn18 O99", "side_Å": 12.97, "film's_density_g/cm³": 5.66}, "charge": "+1", "metals_about_the_vacant_site_in_the_perfect_film": "In3Ga", "atoms_within_4_Å_of_the_defect_or_described_below,_by_their_numbers_in_this_cell,_xyz_in_Å": "the vacant site: 0.00 0.00 0.00; In 13: 0.42 2.31 0.42; In 7: -1.18 0.40 -2.10; In 2: -1.05 -0.20 2.38; O 96: 0.93 -1.03 2.31; O 90: -2.50 0.35 1.05; O 95: 2.08 0.21 -1.88; O 157: 0.55 -2.79 -0.39; O 148: 0.14 2.19 -1.86; Ga 26: 1.56 -2.23 0.97; O 77: 0.15 1.61 2.44; O 122: 2.50 1.58 0.67; Zn 58: 1.95 0.63 2.31; O 161: -2.69 -0.90 -1.42; O 104: -0.11 -1.12 -3.07; O 119: -1.76 -2.18 1.93; O 134: -2.37 2.12 -1.38; O 149: 3.19 -1.45 0.69; In 15: -3.14 -1.70 0.40; Ga 37: 1.74 -1.34 -2.88; Ga 24: -3.30 1.72 0.17; In 17: 3.73 0.30 -0.53; Ga 20: 1.80 1.91 -2.76", "about_this_form": ["In r²SCAN this form's highest filled level lies over the conduction edge or within 0.6 eV of it, so in a larger cell the band may take its electrons."], "electrons": "one more than O²⁻, OH⁻, H⁻ and H₂ need", "spin's_spread": {"r²SCAN": 0.047, "LAK": 0.043, "HSE06": 0.034}, "atom_with_the_most_spin_in_its_sphere": {"r²SCAN": "In 13", "LAK": "In 13", "HSE06": "In 13"}, "nuclei,_which_are_any_H_and_the_atoms_with_the_most_spin_or_contact_density": [{"nucleus": "¹¹⁵In of atom 13", "neighbours": "O at 2.14, 2.15, 2.22 and 2.30 Å; nearest metal Zn at 2.96 Å", "from_the_defect_Å": 2.39, "in_the_perfect_film": "O at 2.15, 2.15, 2.17, 2.18 and 2.18 Å; nearest metal Zn at 2.90 Å", "moved_from_there_Å": 0.27, "spin_in_s,_p_and_d": {"r²SCAN": "0.161 0.039 0.000", "LAK": "0.173 0.044 -0.003", "HSE06": "0.198 0.039 0.003"}, "isotropic_coupling_MHz": {"r²SCAN": 5240, "LAK": 5403, "HSE06": 5820}, "principal_values_MHz": {"r²SCAN": [5197, 5208, 5316], "LAK": [5348, 5366, 5494], "HSE06": [5769, 5784, 5905]}}, {"nucleus": "¹⁷O of atom 77", "neighbours_(and_how_many_O_each_metal_has)": "Zn at 2.05 Å (4 O), Zn at 2.07 Å (4 O), In at 2.15 Å (4 O), In at 2.17 Å (5 O)", "from_the_defect_Å": 2.92, "in_the_perfect_film": "Zn at 2.05 Å (4 O), Zn at 2.08 Å (4 O), In at 2.15 Å (5 O), In at 2.19 Å (6 O)", "moved_from_there_Å": 0.08, "spin_in_s,_p_and_d": {"r²SCAN": "0.011 0.068 0.000", "LAK": "0.011 0.075 0.000", "HSE06": "0.012 0.071 0.000"}, "isotropic_coupling_MHz": {"r²SCAN": -97, "LAK": -98, "HSE06": -105}, "principal_values_MHz": {"r²SCAN": [-83, -84, -123], "LAK": [-85, -85, -125], "HSE06": [-90, -91, -134]}}, {"nucleus": "¹⁷O of atom 148", "neighbours_(and_how_many_O_each_metal_has)": "Ga at 1.91 Å (4 O), Ga at 1.95 Å (4 O), In at 2.23 Å (5 O), In at 2.30 Å (4 O)", "from_the_defect_Å": 2.88, "in_the_perfect_film": "Ga at 1.87 Å (4 O), Ga at 1.91 Å (4 O), In at 2.17 Å (5 O), In at 2.48 Å (6 O)", "moved_from_there_Å": 0.17, "spin_in_s,_p_and_d": {"r²SCAN": "0.014 0.059 0.000", "LAK": "0.014 0.066 0.000", "HSE06": "0.016 0.062 0.000"}, "isotropic_coupling_MHz": {"r²SCAN": -131, "LAK": -134, "HSE06": -147}, "principal_values_MHz": {"r²SCAN": [-118, -119, -156], "LAK": [-121, -122, -158], "HSE06": [-133, -135, -175]}}, {"nucleus": "¹¹⁵In of atom 7", "neighbours": "O at 2.09, 2.11, 2.18, 2.21 and 2.23 Å; nearest metal Ga at 2.88 Å", "from_the_defect_Å": 2.44, "in_the_perfect_film": "O at 2.09, 2.13, 2.14, 2.20, 2.24 and 2.48 Å; nearest metal Ga at 2.94 Å", "moved_from_there_Å": 0.37, "spin_in_s,_p_and_d": {"r²SCAN": "0.019 0.006 0.002", "LAK": "0.018 0.005 0.002", "HSE06": "0.020 0.006 0.002"}, "isotropic_coupling_MHz": {"r²SCAN": 597, "LAK": 508, "HSE06": 584}, "principal_values_MHz": {"r²SCAN": [589, 589, 611], "LAK": [499, 500, 524], "HSE06": [575, 577, 601]}}, {"nucleus": "¹¹⁵In of atom 17", "neighbours": "O at 2.09, 2.13, 2.14, 2.20 and 2.27 Å; nearest metal Zn at 3.22 Å", "from_the_defect_Å": 3.78, "in_the_perfect_film": "O at 2.10, 2.13, 2.16, 2.16, 2.21 and 2.64 Å; nearest metal Zn at 3.09 Å", "moved_from_there_Å": 0.16, "spin_in_s,_p_and_d": {"r²SCAN": "0.004 0.000 0.000", "LAK": "0.003 0.000 0.000", "HSE06": "0.004 0.000 0.000"}, "isotropic_coupling_MHz": {"r²SCAN": 130, "LAK": 94, "HSE06": 106}, "principal_values_MHz": {"r²SCAN": [129, 130, 131], "LAK": [93, 94, 94], "HSE06": [105, 106, 107]}}, {"nucleus": "¹¹⁵In of atom 2", "neighbours": "O at 2.04, 2.11, 2.15, 2.15 and 2.17 Å; nearest metal Zn at 3.12 Å", "from_the_defect_Å": 2.61, "in_the_perfect_film": "O at 2.05, 2.16, 2.16, 2.19, 2.20 and 2.47 Å; nearest metal Zn at 3.13 Å", "moved_from_there_Å": 0.16, "spin_in_s,_p_and_d": {"r²SCAN": "0.004 -0.001 0.000", "LAK": "0.003 -0.002 0.000", "HSE06": "0.004 -0.001 0.000"}, "isotropic_coupling_MHz": {"r²SCAN": 117, "LAK": 80, "HSE06": 102}, "principal_values_MHz": {"r²SCAN": [115, 117, 118], "LAK": [79, 80, 81], "HSE06": [100, 102, 103]}}], "ESR_pattern's_standard_deviation_mT": {"whole": {"r²SCAN": 541.8, "LAK": 557.2, "HSE06": 600.5}, "without_the_nucleus_that_adds_most": {"r²SCAN": 66.2, "LAK": 55.2, "HSE06": 63.2}}, "run_times": ["r²SCAN single point with spin, and hyperfine couplings, in VASP (170 atoms): 1,301 s on 16 vCPUs (AMD EPYC).", "LAK single point with spin, and hyperfine couplings, in VASP (170 atoms): 2,670 s on 16 vCPUs (AMD EPYC).", "HSE06 single point with spin, and hyperfine couplings, in VASP (170 atoms): 4,264 s on 32 vCPUs (Intel Xeon)."]}